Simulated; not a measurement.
{"formula": "Ra2LuPuO6", "space_group": "Fm-3m", "property": "band gap", "method": {"name": "HSE06, without phonons or spin–orbit coupling", "program": "dft", "known_error": "We have no test on such magnets, and in our tests on four magnetic dioxides of actinides HSE06 missed the measured gap by 0.3 eV on average."}, "notes": ["Whether the gap is direct is judged in the zone of the magnetic cell, which is twice as large as the crystal's primitive cell and folds its bands.", "Spin–orbit coupling, which is left out, splits a partly filled f shell, and may change this gap markedly.", "The remaining notes are on the crystal's structure and ground state.", "Nearly all the compounds of Ra from which the hull is built are copies of like elements' compounds, so a missing competing phase is likelier than usual.", "A partly filled 5f shell has several states in r²SCAN, and a calculation can end in one that is up to 0.1 eV per atom above the lowest, with another gap and another ranking of the magnetic orders.", "r²SCAN puts the filled 5f levels of plutonium too high and the empty ones too low, so the real gap may be much wider than r²SCAN's, as it was by 1.5 to 2 eV in our tests of three dioxides.", "r²SCAN can choose the wrong magnetic order, or give one to a crystal that really has none."], "caution": "The crystal's structure or ground state is in some doubt; see the notes after the results.", "structure": {"cell": {"a": 8.699}, "sites": [["Ra", "8c", 0.25, 0.25, 0.25], ["Lu", "4a", 0, 0, 0], ["Pu", "4b", 0.5, 0.5, 0.5], ["O", "24e", 0.2539, 0, 0]], "relaxed_in": "r²SCAN", "starting_structure": "a guess, made by putting other elements into another crystal's structure, with its cell estimated from like compounds, by learned potentials and a fit to DFT's volumes"}, "values": {"band_gap_eV": 3.02, "gap_type": "direct", "least_direct_gap_eV": 3.02, "band_gap_with_spin_orbit_eV": null}, "ground_state": {"method": "r²SCAN", "program": "dft", "energy_above_hull_meV_per_atom": 0, "band_gap_eV": 1.04, "band_gap_with_spin_orbit_eV": 1.31, "magnetic_order": "antiferromagnetic"}, "notes_on_the_results": {"notes": ["HSE06 with spin–orbit coupling isn't set up here for magnets. The change that the coupling makes in r²SCAN would leave a gap of 3.29 eV, but what it does to this partly filled shell there needn't hold in HSE06.", "The remaining notes are on the crystal's structure and ground state.", "The ground state's moments on plutonium are the spins alone, without the orbital moments that spin–orbit coupling brings. The real moments on plutonium, and their order, may be quite different, or they may vanish."]}, "run_times": {"this_property": ["HSE06 single point with band energies, 2 runs (20 atoms, 15 k-points, bands at 6 k-points, spin-polarised): 13 to 15 min each on 32 vCPUs (Intel Xeon).", "PBEsol+U single point, 2 runs (20 atoms, 15 k-points, spin-polarised): 27 to 39 s each on 4 vCPUs (Intel Xeon).", "PBEsol+U single point (20 atoms, 15 k-points, spin-polarised): 68 s on 16 vCPUs (Intel Xeon).", "PBEsol+U search for the lowest filling of the orbitals (20 atoms, 15 k-points, spin-polarised, light settings): 3.7 min on 4 vCPUs (Intel Xeon).", "Together these used 16 vCPU-hours."]}}